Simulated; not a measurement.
{"formula": "Hf2VFeAl2", "space_group": "Amm2", "property": "relaxed structure and formation energy", "method": {"name": "r²SCAN", "program": "dft", "known_error": "On magnetic metals in our tests, it missed measured formation enthalpies by 0.08 eV per atom and volumes by 2% on average. Its competing phases and elements may have used any of our builds. Put on one zero, their energies agreed within 0.13 meV per atom in nine of ten, but about one magnetic run in fifty ended in another state."}, "notes": ["A learned potential took the relaxation's first steps, and DFT finished it. No distortion of lower symmetry was looked for, except any that an order of spins or orbitals brings, so the crystal may be unstable against one.", "The values with spin–orbit coupling rest on a further run, with no atom moved and the spins started along c. All the others leave it out.", "The hull is built from a list of measured and predicted phases of these elements, in the same method. Most of those were relaxed by a learned potential and then loosely by DFT, which in a few left the potential's cell as it was.", "In our tests the cohesive energies of 22 transition metals missed by 0.4 eV per atom on average, and a compound carries its elements' errors in proportion.", "The states at the Fermi level are averaged over about 0.1 eV.", "A label such as Hf1 counts that element's sites, in the structure's order.", "Our list of phases has no other structure of this formula, so none was compared.", "r²SCAN puts the magnetic metals Cr, Fe and Co too low in energy beside many of their compounds, so one that has been made can seem unstable, most of all where that element is among its competing phases. In our tests, the formation energies of CoSb, Co₂P, Zr₂Co, HfCo₂, FeGe, FeSi and Cr₃Si lay about 0.1 to 0.2 eV per atom above measured ones, but those of Pt's alloys with Cr or Fe (CrPt₃, FePt, FePt₃ and Fe₃Pt) lay about as far below.", "r²SCAN can give a metal moments that are too large, or that the real one lacks, and can choose the wrong order."], "values": {"formation_energy_eV_per_atom": -0.343, "energy_above_hull_meV_per_atom": 54, "cohesive_energy_eV_per_atom": 5.22, "band_gap_eV": 0.0, "states_at_fermi_level_per_eV_per_atom": 0.69, "unenhanced_sommerfeld_coefficient_mJ_per_K2_per_mol_of_atoms": 1.63, "density_g_per_cm3": 8.77, "volume_Å3_per_atom": 16.34, "magnetic_order": "ferrimagnetic", "kind_of_order_is_decided_in_this_method": true, "net_moment_μB_per_formula_unit": 1.59, "formation_energy_with_spin_orbit_eV_per_atom": -0.346, "band_gap_with_spin_orbit_eV": 0.0, "states_at_fermi_level_with_spin_orbit_per_eV_per_atom": 0.71, "dimensions_of_bonding": 3, "is_polar": true, "nearest_neighbours_Å": {"V–V": 2.42, "V–Fe": 2.47, "Fe–Al": 2.5, "Hf–Al": 2.99, "Hf–V": 2.99}, "neighbours": {"Hf1": "5 Al (1 at 2.99, 2 at 3.04 and 2 at 3.06 Å), 4 V (2 at 3.00 and 2 at 3.01 Å), 3 Fe (2 at 3.04 and 1 at 3.06 Å) and 4 Hf (1 at 3.09, 1 at 3.16 and 2 at 3.20 Å)", "Hf2": "2 V at 2.99 Å, 7 Al (2 at 3.00 and 5 at 3.04 Å), 3 Fe (1 at 3.04 and 2 at 3.05 Å) and 4 Hf (1 at 3.15, 1 at 3.16 and 2 at 3.20 Å)", "V": "2 V at 2.42 and 2.80 Å, 2 Fe at 2.47 and 2.69 Å, 2 Al at 2.63 Å and 6 Hf (2 at 2.99, 2 at 3.00 and 2 at 3.01 Å) [icosahedron]", "Fe1": "4 V (2 at 2.47 and 2 at 2.69 Å), 2 Al at 2.57 Å and 6 Hf at 3.04 Å [icosahedron]", "Fe2": "6 Al (2 at 2.50, 2 at 2.59 and 2 at 2.65 Å) and 6 Hf (4 at 3.05 and 2 at 3.06 Å) [icosahedron]", "Al1": "2 Fe at 2.57 and 2.59 Å, 2 V at 2.63 Å, 2 Al at 2.65 Å and 6 Hf (1 at 2.99, 3 at 3.04 and 2 at 3.06 Å) [icosahedron]", "Al2": "2 Fe at 2.50 and 2.65 Å, 4 Al (1 at 2.54, 2 at 2.65 and 1 at 2.68 Å) and 6 Hf (2 at 3.00 and 4 at 3.04 Å) [icosahedron]"}, "lowest_mixture_of_other_formulas": [{"formula": "Hf2VAl3", "space_group": "R-3m", "share_of_atoms": 0.464, "formation_energy_eV_per_atom": -0.486, "structure_is_from": "Alexandria"}, {"formula": "HfFe2", "space_group": "Fd-3m", "share_of_atoms": 0.25, "formation_energy_eV_per_atom": -0.256, "structure_is_from": "the Materials Project"}, {"formula": "Hf4Al3", "space_group": "P6/mmm", "share_of_atoms": 0.167, "formation_energy_eV_per_atom": -0.446, "structure_is_from": "the Materials Project"}, {"formula": "V3Al", "space_group": "Fm-3m", "share_of_atoms": 0.119, "formation_energy_eV_per_atom": -0.278, "structure_is_from": "our own calculations"}], "energy_above_that_mixture_meV_per_atom": 54}, "structure": {"cell": {"a": 8.45, "b": 5.226, "c": 8.88}, "sites": [["Hf", "4c", 0.183, 0, 0], ["Hf", "4c", 0.3138, 0, 0.333], ["V", "4d", 0, 0.2317, 0.2574], ["Fe", "2a", 0, 0, 0.4994], ["Fe", "2b", 0.5, 0, 0.8346], ["Al", "4c", 0.2471, 0, 0.669], ["Al", "4e", 0.5, 0.2431, 0.0771]], "relaxed_in": "r²SCAN", "before_relaxation": {"source": "a calculated one, made by putting other elements into a structure from the Materials Project or the Crystallography Open Database and relaxing it with the learned potential PET-OMat", "space_group": "Amm2", "cell": {"a": 8.502, "b": 5.185, "c": 8.789}, "sites": [["Hf", "4c", 0.1799, 0, 0], ["Hf", "4c", 0.3106, 0, 0.3331], ["V", "4d", 0, 0.2347, 0.2628], ["Fe", "2a", 0, 0, 0.4967], ["Fe", "2b", 0.5, 0, 0.8328], ["Al", "4c", 0.2446, 0, 0.6703], ["Al", "4e", 0.5, 0.2441, 0.0772]]}}, "notes_on_the_results": {"notes": ["The formation energy is relative to hcp Hf, bcc V, ferromagnetic bcc Fe and fcc Al."]}, "run_times": {"relaxation_and_ground_state": ["The learned potential PET-OMat, first guess at the structure, which DFT may not use (12 atoms): 7 s on 4 vCPUs (Intel Xeon).", "r²SCAN single point (12 atoms, 48 k-points, spin-polarised): 44 s on 4 vCPUs (AMD EPYC).", "r²SCAN single point (12 atoms, 180 k-points, spin-polarised, light settings): 57 s on 16 vCPUs (AMD EPYC).", "r²SCAN relaxation (12 atoms, 180 k-points, spin-polarised, 6 steps): 2.4 min on 4 vCPUs (Intel Xeon Platinum 8488C).", "r²SCAN single point, 10 runs (12 atoms, light settings): from 21 s (180 k-points) to 70 s (144 k-points, spin-polarised) on 4 vCPUs (AMD EPYC), summing to 8.0 min.", "r²SCAN single point, 12 runs (spin-polarised): from 25 s (12 atoms, 180 k-points, light settings) to 69 s (24 atoms, 96 k-points, light settings) on 16 vCPUs (AMD EPYC), summing to 8.6 min.", "r²SCAN single point (12 atoms, 500 k-points, spin-polarised): 2.4 min on 4 vCPUs (Intel Xeon 6975P-C).", "r²SCAN relaxation (12 atoms, 180 k-points, spin-polarised, 5 steps): 30 s on 16 vCPUs (AMD EPYC).", "r²SCAN single point with band energies (12 atoms, 500 k-points, bands at 193 k-points, spin-polarised): 68 s on 16 vCPUs (AMD EPYC).", "r²SCAN single point with density of states (12 atoms, 108 k-points, 864-point k-mesh for the density of states, spin-polarised): 31 s on 16 vCPUs (AMD EPYC).", "r²SCAN+SOC single point with density of states (12 atoms, 108 k-points, 864-point k-mesh for the density of states): 92 s on 16 vCPUs (AMD EPYC).", "Together these used 4.4 vCPU-hours."]}}